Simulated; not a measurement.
{"material": "P-6m2 MoP(10-10) on Pnnm Pd₂B(010)", "family": "joints between two conductors", "design": {"substrate": "Pd2B", "film": "MoP", "fit": 1}, "method": "One abrupt interface between two stoichiometric slabs in vacuum, at 0 K, with the film strained to the substrate. Indices are on the axes of each space group's standard setting. Each crystal was relaxed beforehand in r²SCAN+rVV10 in VASP. The learned potential PET-MAD ranked its faces and endings, and with D3 chose the arrangement, and but for magnetic metals and some other magnets set the film's thinning and inner displacements and each slab's far face, which DFT holds as they are. r²SCAN+rVV10 in our DFT code (PAW, 480 eV, dipole correction) relaxed up to 6 Å on each side of the interface, and the same atoms of each slab alone, for up to three pairs of endings. The values are those of the pair with the highest work of separation less the cost of its two cuts, which is the potential's less what the bare slabs gain in DFT.", "check_against_measurements": {"summary": "The works were compared with published values for 30 pairs. The 6 pairs of solid elements, whose values rest on estimated surface energies, were 0.27 J/m² off (root mean square), but the 24 of a metal on a carbide, nitride or boride, mostly measured as liquid drops and then raised by 28% (the median by which the solid metals' calculated surface energies exceed their liquids' measured surface tensions), were 1.3 J/m² too high on average, and their differences hardly beat predicting none (1.15 against 1.26 J/m²). The work functions of 41 faces, nearly all of elements, were 0.31 eV off, and 0.11 eV too low on average. Works between other compounds, and the distance, are unchecked. About a fifth of the library was added after this comparison: most of its magnets, ordered alloys and semimetals, every crystal of over 24 atoms, and those with Pr, Nd or a noble gas.", "properties": {"work of separation": {"bar": "missed, with an error in a change of 1.18 J/m², against a bar of 0.45 and 1.44 for predicting no change", "least_change_taken_as_resolved": "1.45 J/m²"}, "contact potential": {"bar": "missed, with an error in a change of 0.41 eV, against a bar of 0.30 and 0.82 for predicting no change", "least_change_taken_as_resolved": "0.45 eV"}}}, "warnings": ["Nothing tests whether the two crystals would react, or whether this interface could be grown. Other faces, endings or oxygen contents can give very different values."], "substrate": {"formula": "Pd2B", "space_group": "Pnnm", "lattice_lengths_A": [4.702, 5.133, 3.137], "face": "(010)", "cells_in_the_ending": 1, "outer_planes_before_relaxing": "Pd, B at 0.8 Å, Pd at 1.6 Å, Pd at 2.6 Å", "bare_work_function_eV": 4.59}, "film": {"formula": "MoP", "space_group": "P-6m2", "lattice_lengths_A": [3.229, 3.229, 3.18], "face": "(10-10)", "cells_in_the_ending": 1, "outer_planes_before_relaxing": "P, Mo at 0.9 Å, P at 2.8 Å", "note": "The lattice lengths are the unstrained crystal's, and the bare levels the strained film's.", "bare_work_function_eV": 5.4}, "fit": "3 cells of MoP(10-10) on 2 of Pd₂B(010), with [1-210] along [001], in 29.5 Å² and 60 atoms; the film is strained by −1.4% and −2.9% in the plane and +1.4% along its normal", "values": {"work_of_separation_J_per_m2": 2.55, "shortest_distance_across_A": 1.96, "contact_potential_eV": 0.81}, "standard_errors": {}, "definitions": {"work_of_separation_J_per_m2": "The energy to part the interface into two relaxed slabs, with the film still strained.", "shortest_distance_across_A": "The shortest distance between an atom of the substrate and one of the film.", "contact_potential_eV": "The film's work function less the substrate's, on the bare faces that join."}, "search": ["the learned potential PET-MAD, with D3's dispersion, relaxed 32 placings, and has a work of separation of 2.75 J/m² for this one", "Pd₂B ends, before relaxing and in one cell of its face, in Pd, B at 0.8 Å, Pd at 1.6 Å, Pd at 2.6 Å", "MoP ends, before relaxing and in one cell of its face, in P, Mo at 0.9 Å, P at 2.8 Å"], "other_endings": [], "bonding": "shortest distance across 1.96 Å (P–B, the film's atom first); contacts within 1.17 times their covalent radii and 0.7 Å of both atoms' shortest: P–B 3.4 per nm² at 1.96 Å, P–Pd 13.6 per nm² at 2.36–2.51 Å, Mo–Pd 6.8 per nm² at 2.83–3.06 Å", "structure": {"cell_A": [[3.137, 0.0, 0.0], [0.0, 9.403, 0.0], [0.0, 0.0, 40.32]], "symbols": "Pd B Pd Pd B Pd Pd B Pd Pd B Pd Pd B Pd Pd B Pd Pd B Pd Pd B Pd Pd B Pd Pd B Pd Mo P Mo P Mo P Mo P Mo P Mo P Mo P Mo P Mo P Mo P Mo P Mo P Mo P Mo P Mo P", "substrate_atoms": 30, "positions_from_the_learned_potential_A": [[1.57, 3.56, 7.45], [3.14, 0.02, 8.07], [1.57, 1.19, 8.83], [3.14, 3.53, 9.89], [1.57, 2.34, 10.63], [3.13, 1.19, 11.44], [1.57, 3.54, 12.4], [0.0, 0.0, 13.2], [1.57, 1.16, 14.0], [0.0, 3.57, 14.96], [1.57, 2.44, 15.75], [3.14, 1.29, 16.52], [1.57, 3.63, 17.55], [0.0, 9.35, 18.11], [1.57, 1.04, 19.04], [1.57, 8.26, 7.45], [3.14, 4.72, 8.07], [1.57, 5.89, 8.83], [3.14, 8.23, 9.89], [1.57, 7.04, 10.63], [3.13, 5.9, 11.44], [1.57, 8.24, 12.4], [0.0, 4.7, 13.2], [1.57, 5.86, 13.95], [0.0, 8.17, 14.92], [1.57, 6.95, 15.73], [3.14, 5.89, 16.6], [1.57, 8.29, 17.37], [0.0, 4.5, 18.74], [1.56, 6.06, 18.98], [1.58, 5.67, 32.87], [0.02, 7.23, 32.11], [0.01, 5.67, 30.21], [1.58, 7.23, 29.25], [1.58, 5.66, 27.38], [0.01, 7.23, 26.42], [0.01, 5.67, 24.56], [1.58, 7.23, 23.6], [1.58, 5.66, 21.8], [0.01, 7.15, 20.65], [1.58, 8.8, 32.87], [0.02, 0.96, 32.11], [0.01, 8.8, 30.21], [1.58, 0.96, 29.25], [1.58, 8.8, 27.38], [0.01, 0.96, 26.42], [0.01, 8.8, 24.55], [1.58, 0.95, 23.6], [1.58, 8.78, 21.76], [0.01, 0.99, 20.84], [1.58, 2.53, 32.87], [0.02, 4.1, 32.11], [0.01, 2.53, 30.21], [1.58, 4.1, 29.25], [1.58, 2.53, 27.38], [0.01, 4.09, 26.42], [0.01, 2.52, 24.55], [1.58, 4.1, 23.61], [1.58, 2.55, 21.79], [0.01, 4.1, 20.66]], "relaxed_positions_A": [[1.57, 3.56, 7.45], [3.14, 0.02, 8.07], [1.57, 1.19, 8.83], [3.14, 3.53, 9.89], [1.57, 2.34, 10.63], [3.13, 1.19, 11.44], [1.57, 3.54, 12.4], [0.0, 0.0, 13.2], [1.57, 1.13, 14.05], [0.0, 3.55, 14.95], [1.57, 2.46, 15.78], [3.14, 1.34, 16.6], [1.57, 3.68, 17.58], [0.0, 9.35, 18.15], [1.57, 1.03, 19.09], [1.57, 8.26, 7.45], [3.14, 4.72, 8.07], [1.57, 5.89, 8.83], [3.14, 8.23, 9.89], [1.57, 7.04, 10.63], [3.13, 5.9, 11.44], [1.57, 8.24, 12.4], [0.0, 4.7, 13.2], [1.57, 5.84, 13.98], [0.0, 8.13, 14.9], [1.57, 6.94, 15.74], [3.14, 5.92, 16.67], [1.57, 8.35, 17.33], [0.0, 4.56, 18.75], [1.57, 6.12, 19.01], [1.57, 5.63, 32.92], [0.01, 7.2, 32.16], [0.01, 5.63, 30.26], [1.57, 7.2, 29.3], [1.57, 5.63, 27.43], [0.01, 7.19, 26.47], [0.01, 5.63, 24.6], [1.57, 7.2, 23.62], [1.57, 5.62, 21.8], [0.0, 7.14, 20.68], [1.57, 8.77, 32.92], [0.01, 0.93, 32.16], [0.01, 8.77, 30.26], [1.57, 0.93, 29.3], [1.57, 8.76, 27.43], [0.01, 0.92, 26.47], [0.01, 8.76, 24.6], [1.57, 0.92, 23.63], [1.57, 8.75, 21.77], [0.0, 0.95, 20.85], [1.57, 2.5, 32.92], [0.01, 4.06, 32.16], [0.01, 2.5, 30.26], [1.57, 4.06, 29.3], [1.57, 2.49, 27.43], [0.01, 4.06, 26.47], [0.01, 2.49, 24.6], [1.57, 4.06, 23.63], [1.57, 2.5, 21.78], [0.0, 4.06, 20.65]], "largest_force_eV_per_A": 0.02}, "run_times": ["structure search with the learned potential PET-MAD and D3 (60 atoms): 93 s on 16 vCPUs (AMD EPYC).", "r²SCAN+rVV10 relaxation of a slab in our DFT code, 3 runs (30 to 60 atoms): 42 to 106 s each on 16 vCPUs (AMD EPYC, Intel Xeon).", "r²SCAN+rVV10 single point of a slab in our DFT code, 3 runs (30 to 60 atoms): 12 to 85 s each on 16 vCPUs (AMD EPYC)."]}